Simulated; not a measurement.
{"formula": "HfNiSn", "space_group": "F-43m", "property": "relaxed structure and ground state", "method": {"name": "AM05", "program": "VASP 6.6.1", "in_general": "The crystal is relaxed with density functional theory in VASP, a plane-wave PAW code, using AM05, a GGA functional, with spin. DFT starts from a learned potential's guess (PET-MAD or PET-OMat) where that lies near the starting structure, and from the starting structure too where the guess goes far. A few collinear magnetic orders are tried wherever a moment survives, and the relaxation keeps the starting symmetry unless such an order lowers it. All this is at 0 K, for perfectly ordered crystals, without zero-point energy, spin–orbit coupling, a Hubbard U or long-range dispersion forces. VASP gives the energies, forces and stresses, and our own optimiser moves the atoms and the cell, with the stress corrected for the finite cutoff."}, "values": {"volume_Å3_per_atom": 18.3, "density_g_per_cm3": 10.77, "formation_energy_eV_per_atom": -0.668, "band_gap_eV": 0.41, "least_direct_gap_eV": 1.11, "magnetic_order": "none"}, "structure": {"cell": {"a": 6.033}, "sites": [["Hf", "4a", 0, 0, 0], ["Ni", "4c", 0.25, 0.25, 0.25], ["Sn", "4b", 0.5, 0.5, 0.5]], "relaxed_in": "AM05", "starting_structure": "a calculated one from the Materials Project", "before_relaxation": {"space_group": "F-43m", "cell": {"a": 6.069}, "sites": [["Hf", "4a", 0, 0, 0], ["Ni", "4c", 0.25, 0.25, 0.25], ["Sn", "4b", 0.5, 0.5, 0.5]]}}, "notes_on_the_results": {"notes": ["Relaxed HfNiSn: space group F-43m, 3 atoms in the primitive cell, 18.30 Å³ per atom, 10.77 g/cm³", "Neighbours: Hf has 4 Ni at 2.61 Å and 6 Sn at 3.02 Å. Ni has 4 Hf at 2.61 Å and 4 Sn at 2.61 Å. Sn has 4 Ni at 2.61 Å and 6 Hf at 3.02 Å.", "Formation energy: −0.668 eV per atom, from hcp Hf (space group P6_3/mmc), ferromagnetic fcc Ni (space group Fm-3m) and grey Sn (space group Fd-3m).", "Magnetism: no moments survive from a start with parallel spins.", "Band gap (AM05): 0.41 eV, indirect, from Γ to X. The least direct gap is 1.11 eV, at X."]}, "run_times": {"this_calculation": ["VASP, AM05 single point, 3 runs (3 atoms): from 18 s (5×5×5 k-mesh, spin-polarised, light settings) to 22 s (8×8×8 k-mesh) on 16 vCPUs, summing to 61 s.", "The learned potential PET-OMat, finite-difference Hessian to precondition DFT's relaxation (3 atoms): 11 s on 4 vCPUs (AMD EPYC).", "VASP, AM05 relaxation (3 atoms, 6×6×6 k-mesh, 2 steps): 27 s on 16 vCPUs (Intel Xeon).", "VASP, AM05 single point with band energies (3 atoms, 7×7×7 k-mesh, bands at 90 k-points): 29 s on 16 vCPUs (Intel Xeon).", "Together these used 32 vCPU-minutes."]}}